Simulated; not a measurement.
{"formula": "Ga3AlAs4", "space_group": "P-43m", "property": "a dopant's or impurity's charge states, levels and formation energy", "of": {"defect": "Er on Ga's site"}, "series": ["Guests on Ga's site in Ga3AlAs4 (P-43m)", "Er on Ga's site in different crystals"], "results": {"r²SCAN": {"method": {"name": "r²SCAN supercell at one k-point, searched from several starting structures in PBEsol, corrected for its size, and set against HSE06's band edges, with the energies of the states that are stable or nearly so from a larger supercell of 96 atoms at four k-points, with the 4f electrons of Er held in the core, as many as Er³⁺ has", "program": "VASP 6.6.1 for the supercells and the alignment of the band edges, and our DFT code for the host's permittivities, gap in HSE06 and competing phases, with our own scripts for the search, the relaxations and the size correction", "known_error": "As it's run here, against 16 measured levels of s and p elements on a site (12 in Si or Ge), this method was 0.09 eV off on average, or 7% of the gap (34% at worst), where guessing mid-gap is 31% off. That passed our mark. It gave no value for 2 more. The tests of the method as it's run here weren't blind: the calculation, and our rules for which values count, were refined after results on those cases had been seen, though nothing was fitted to them. Any level at which the 4f shell of Er gains or loses an electron is missing, and so is any charge that needs one. Formation energies were checked only for 8 interstitial 3d metals in Si, and were 0.43 eV (16%) from measured ones on average, and mostly too low.", "formation_energies": "They are VASP's, all raised by 0.05 eV, which is our DFT code's difference from it on single points at a charge of 0, each with its own elements. That is because VASP's PAW files here are lighter."}, "values": {"host_band_gap_in_HSE06_eV": 1.67, "stable_charges": [0], "transition_levels": [], "formation_energy_with_fermi_level_at_valence_band_top_eV": {"+1": 2.69, "0": 2.12, "-1": 4.45}, "formation_energy_with_fermi_level_in_mid_gap_eV": 2.12, "growth_for_these_energies": {"favours_the_defect": "most", "chemical_potentials_from_elements_at_0_K_eV": {"Er": -2.62, "Ga": 0.0}, "in_equilibrium_with": ["solid GaAs from the Materials Project", "solid ErAs from the Materials Project"]}}, "bader_charges": {"method": "Bader's partition of r²SCAN's density in our DFT code, on VASP's structures and spins, in units of e. They are usually much smaller than formal charges.", "by_the_cell's_charge": {"0": {"guest": 1.71, "atom_that_it_replaces": 0.77, "nearest_neighbours": [{"element": "As", "count": 4, "mean_charge": -1.36, "in_the_perfect_crystal": -1.1}]}}}, "second_code": {"method": "Our DFT code repeated the stable states in r²SCAN as single points on VASP's structures and spins, with its own PAW files and its own energies of the elements. It then searched each for a lower electronic state, with the spin free and the atoms held. The structures, the band edges, any change in a larger supercell and any hydrogen-like estimate are taken from the first calculation, so those aren't checked.", "formation_energy_from_the_elements_in_mid_gap": {"VASP_eV": -0.55, "dft_eV": -0.5, "difference_as_percent": 9.0}, "search_by_charge": {"0": "It found no state more than 0.05 eV lower."}}}, "HSE06": {"method": {"name": "HSE06 supercell at one k-point, with the atoms relaxed from where r²SCAN left them after a search in PBEsol, and corrected for its size, with r²SCAN's changes of energy in a larger supercell of 96 atoms at four k-points, with the 4f electrons of Er held in the core, as many as Er³⁺ has", "program": "Our DFT code, after the semilocal runs in VASP 6.6.1, with our own scripts for the search, the relaxations and the size correction", "known_error": "As it's run here, against 18 measured levels of s and p elements on a site (13 in Si or Ge), this method was 0.08 eV off on average, or 9% of the gap (36% at worst), and mostly too high, where guessing mid-gap is 32% off. That passed our mark. The tests of the method as it's run here weren't blind: the calculation, and our rules for which values count, were refined after results on those cases had been seen, though nothing was fitted to them. Any level at which the 4f shell of Er gains or loses an electron is missing, and so is any charge that needs one."}, "values": {"host_band_gap_eV": 1.67, "stable_charges": [0], "transition_levels": []}}, "DD-RSH-CAM": {"method": {"name": "DD-RSH-CAM supercell at one k-point, with the atoms relaxed from where r²SCAN left them after a search in PBEsol, and corrected for its size, with r²SCAN's changes of energy in a larger supercell of 96 atoms at four k-points, with the 4f electrons of Er held in the core, as many as Er³⁺ has", "program": "Our DFT code, after the semilocal runs in VASP 6.6.1, with our own scripts for the search, the relaxations and the size correction", "known_error": "As it's run here, against 16 measured levels of s and p elements on a site (13 in Si or Ge), this method was 0.10 eV off on average, or 10% of the gap (42% at worst), and mostly too high, where guessing mid-gap is 31% off. That passed our mark. It gave no value for 2 more. The tests of the method as it's run here weren't blind: the calculation, and our rules for which values count, were refined after results on those cases had been seen, though nothing was fitted to them. Any level at which the 4f shell of Er gains or loses an electron is missing, and so is any charge that needs one."}, "values": {"host_band_gap_eV": 1.89, "stable_charges": [0], "transition_levels": []}}}, "agreement": "The functionals r²SCAN, HSE06 and DD-RSH-CAM agree that this defect stays neutral, with no donor or acceptor level. These results aren't independent: the hybrids start from r²SCAN's structures and spins, or from each other's, and try no other charge, and r²SCAN takes HSE06's band edges.", "formation_energy_from_the_elements_in_mid_gap": {"about": "The guest comes from its element at 0 K, and any atom that it replaces returns to its own, so no compound limits their chemical potentials. The Fermi level is in the middle of HSE06's gap, and each method has its own lowest charge there. The elements have r²SCAN's structures and magnetic orders in each method, but for weak moments and moves worth under 0.05 eV, and any change that r²SCAN found in a larger supercell is added in each. Unless it's noted otherwise, the r²SCAN and rev-vdW-DF2 values are VASP's, shifted by our DFT code's difference from it on single points in r²SCAN. The HSE06 value comes from the same code and supercells as its levels, with no dispersion forces. The rev-vdW-DF2 value comes from single points in VASP on r²SCAN's structures and spins, at each charge within 0.5 eV of the lowest in r²SCAN. HSE06's and rev-vdW-DF2's formation energies haven't been checked against measurements. The 4f electrons of Er are held in the core, in the metal too, which may move all these values alike by some tenths of an eV.", "r²SCAN": {"program": "VASP, shifted towards our DFT code", "charge": 0, "energy_eV": -0.5}, "HSE06": {"program": "our DFT code", "charge": 0, "energy_eV": -0.37, "by_charge_with_fermi_level_at_valence_band_top_eV": {"0": -0.37}}, "rev-vdW-DF2": {"program": "VASP, shifted towards our DFT code", "charge": 0, "energy_eV": -0.1}, "agreement": {"on_the_sign": "too near zero to tell", "spread_eV": 0.4, "spread_as_percent_of_the_mean_size": 124}}, "explaining_quantities": {"about": "These are for the first supercell, and the charges that came out stable, except those whose energy is only an estimate. Each functional relaxes from the last one's structure, and stops once it's predicted to gain under 8 meV more (16 in r²SCAN, after its first step), so distances may be a few hundredths of an Å off its own minimum, or still the last one's. One k-point can split bonds that should be equal, by as much as 6% for a soft centre in a narrow gap, and so a splitting of that size doesn't show a real distortion. A guest's move off its site may be false too. Orbitals are Kohn–Sham ones at the supercell's one k-point, which misses the band edges, and count from that functional's own valence-band top with no correction for the cell's charge, so they aren't transition levels. The nearest atoms needn't all be bonded.", "host_band_edges_on_r²SCAN's_structure_with_the_mean_potentials_aligned": {"r²SCAN": {"valence_band_top_eV": 0.0, "conduction_band_bottom_eV": 1.28}, "HSE06": {"valence_band_top_eV": -0.18, "conduction_band_bottom_eV": 1.49}}, "host_static_permittivity_in_r²SCAN_principal_values": [12.6, 12.6, 12.6], "r²SCAN": {"moments_and_shares": "within VASP's atomic spheres", "nearest_atoms_of_the_replaced_atom_Å": {"As": [2.46, 2.46, 2.46, 2.46]}, "by_charge": {"0": {"no_atom_moved_in_this_functional": true, "nearest_atoms_Å": {"As": [2.68, 2.69, 2.69, 2.69]}, "guest_off_its_site_Å": 0.05, "largest_move_of_a_host_atom_Å": 0.26, "the_cell's_moment_μB": 0, "highest_filled_orbital": {"eV": -0.55, "percent_on_the_guest": 15}, "lowest_empty_orbital": {"eV": 1.88, "percent_on_the_guest": 17}}}}, "HSE06": {"moments_and_shares": "Hirshfeld's and Voronoi's, in our DFT code", "nearest_atoms_of_the_replaced_atom_Å": {"As": [2.46, 2.46, 2.46, 2.46]}, "by_charge": {"0": {"nearest_atoms_Å": {"As": [2.72, 2.72, 2.72, 2.72]}, "guest_off_its_site_Å": 0.04, "largest_move_of_a_host_atom_Å": 0.28, "the_cell's_moment_μB": 0, "highest_filled_orbital": {"eV": -0.59, "percent_on_the_guest": 5}, "lowest_empty_orbital": {"eV": 2.23, "percent_on_the_guest": 7}}}}, "DD-RSH-CAM": {"moments_and_shares": "Hirshfeld's and Voronoi's, in our DFT code", "nearest_atoms_of_the_replaced_atom_Å": {"As": [2.46, 2.46, 2.46, 2.46]}, "by_charge": {"0": {"nearest_atoms_Å": {"As": [2.72, 2.72, 2.72, 2.72]}, "guest_off_its_site_Å": 0.05, "largest_move_of_a_host_atom_Å": 0.28, "the_cell's_moment_μB": 0, "highest_filled_orbital": {"eV": -0.56, "percent_on_the_guest": 6}, "lowest_empty_orbital": {"eV": 2.27, "percent_on_the_guest": 6}}}}}, "structure": {"host": {"relaxed_in": "r²SCAN", "relaxed_by": "our DFT code", "cell": {"a": 5.671}, "sites": [["Ga", "3c", 0, 0.5, 0.5], ["Al", "1a", 0, 0, 0], ["As", "4e", 0.2498, 0.2498, 0.2498]], "starting_structure": "an ordered model of a disordered alloy, made by putting other elements into a structure from the Materials Project or the Crystallography Open Database and relaxing it with the learned potential PET-OMat"}, "defect_in_r²SCAN": {"supercell_vectors_Å": [[-5.671, -5.671, 5.671], [-5.671, 5.671, 5.671], [-5.671, 0.0, -11.342]], "the_16_nearest_atoms_from_the_guest_by_charge_Å": {"0": [["As", 1.57, 1.53, 1.55], ["As", -1.55, 1.52, -1.59], ["As", -1.53, -1.61, 1.52], ["As", 1.53, -1.59, -1.54], ["Al", 0.02, 2.84, 2.86], ["Ga", -2.87, -0.06, 2.84], ["Ga", -2.88, 2.84, -0.03], ["Al", 0.0, 2.85, -2.9], ["Ga", 2.9, 2.84, -0.02], ["Ga", 2.88, -0.06, -2.87], ["Ga", 2.89, -0.04, 2.87], ["Ga", -2.87, -0.04, -2.91], ["Al", 0.0, -2.93, 2.86], ["Al", 0.01, -2.92, -2.89], ["Ga", -2.87, -2.94, -0.01], ["Ga", 2.89, -2.94, -0.03]]}}}, "notes": {"on all the methods": ["Charges from +2 to −2 were calculated, in a supercell of 48 atoms whose images lie 9.8 Å apart. There, at one mean-value k-point, away from Γ, VASP relaxed 21 defect structures with PBEsol, and then, with r²SCAN, the best at each charge that the defect held. A relaxation stops, often at its first step in the second functional, once it is predicted to gain under 4 meV more in the first or 8 meV in the second (16 after its first step), and that gain is counted. One that runs out of steps may have up to 50 meV left. The size correction (after Kumagai and Oba) uses a static permittivity of 12.6. Of the structures in PBEsol, 4 began from random distortions, at a charge of 0. Where PBEsol left other forms near the best there, the lowest few were relaxed in r²SCAN too. That stage found no clearly lower state that is counted.", "The 4f electrons of Er are held in the core, so any band edge, level or trapping that they would bring is left out.", "An electron that might trap itself beside it wasn't sought.", "Only the nearest neighbours are listed, so longer bonds may be left out.", "Every value leaves out spin–orbit coupling, which in r²SCAN narrows the host's gap by 0.10 eV (8%).", "The host was relaxed with its symmetry kept. On a coarser k-mesh that both codes took, VASP's gap with the supercell's PAW files differs from our DFT code's in HSE06 by −0.017 eV (−1.0%), and in DD-RSH-CAM by −0.084 eV (−4.5%). The conduction-band bottom is set by our DFT code's gap, so depths below it from VASP's cells would change by as much against VASP's own.", "DD-RSH-CAM's share of exact exchange comes from the electronic permittivity in r²SCAN, and wasn't made self-consistent. Fitted to the screening in the random-phase approximation on r²SCAN's bands, its inverse range is 1.20 Å⁻¹.", "The search can still miss a lower structure. In 91 settled defects of a random sample, twelve further random starting structures at each charge that they held lowered the least energy at some Fermi level by over 0.1 eV in 11, in r²SCAN's first supercell. The median of those falls was 0.4 eV (17% of the gap), and the largest 1.9 eV. Counting unstable charges too, 27 of 424 states fell by over 0.1 eV. This record's values include no such further random structures.", "To scale any error here, 0.1 eV is 6% of this crystal's gap in HSE06. The tests and other runs of ours that the methods' notes cite mostly used earlier builds of the programs."], "on r²SCAN": ["Aligned by the mean electrostatic potential, HSE06's valence-band top lies 0.18 eV below r²SCAN's, and its conduction-band bottom 0.21 eV above r²SCAN's, whose gap is 1.28 eV with the supercell's settings. Unless it is said below, a deep level stays put while those edges move, so its depth changes by that edge's shift.", "With r²SCAN, VASP also relaxed the states that are stable or nearly so in a larger supercell, of 96 atoms whose images lie 13.9 Å apart, and corrected them likewise. That changed their energies by −0.04 eV at 0. In that cell they and the perfect crystal were last relaxed with four k-points in place of one, which by itself changed their energies by up to 0.06 eV. The results include those changes, while the structures are the first cell's. Any other charge takes the change of the nearest one that was repeated. Counting from the valence-band top, the first cell alone gave no level in the gap.", "The defect is neutral at every Fermi level, with no level in the gap.", "At a charge of 0, it has 4 As at 2.69 Å, where Ga had 4 As at 2.46 Å.", "These energies put the crystal 3 meV per atom above its competing phases of other formulas, which is within the functional's error, so it is taken as level with them, which narrows the chemical potentials' range or fixes them.", "With the Fermi level at the valence-band top, the formation energy is 3.50 eV at a charge of +2 and 6.98 eV at −2. By these runs those charges are never stable, and in a larger cell the defect may not keep them.", "At a charge of +1 and −1, where it isn't stable, the last carriers may be the band's own, which only so small a cell holds near the defect.", "The chemical potentials rest on energies at 0 K in r²SCAN, by our DFT code, of the elements, the host and any competing phases, each relaxed within its symmetry and searched for lower magnetic states in small cells. Those phases were picked from lists of known and predicted crystals by earlier calculations and learned potentials' estimates, so one may have been missed. Unmeasured cells that seem to be only the host with a little of the guest weren't counted.", "The formation energy depends only on the difference between the two chemical potentials, and other pairs may give the same.", "In our DFT code's runs too the 4f electrons of Er were held in the core, which can put a potential that is counted from the metal some tenths of an eV off."], "on HSE06": ["Our DFT code then relaxed the perfect cell and five of the defect's structures in HSE06, on the same lattice. The perfect cell's atoms hardly moved. The valence-band top and the gap of 1.67 eV are HSE06's by our DFT code for the crystal's own cell, whose atoms were relaxed likewise, but on a k-mesh and with its symmetry kept. That hardly changed the gap.", "At each structure's end our DFT code searched for a lower electronic state, with the net spin free. The atoms were held in that search, so it can miss a state that is lower only once they have moved. For the states that count it found none more than 0.03 eV lower.", "With r²SCAN, VASP also relaxed the states that are stable or nearly so in a larger supercell, of 96 atoms whose images lie 13.9 Å apart, and corrected them likewise. That changed their energies by −0.04 eV at 0. In that cell they and the perfect crystal were last relaxed with four k-points in place of one, which by itself changed their energies by up to 0.06 eV. HSE06 wasn't run in that cell, and its energies at those charges are given the same changes. Any other charge takes the change of the nearest one that was repeated.", "The defect is neutral at every Fermi level, with no level found in the gap. No positive state was found to be stable in the gap (though the crossing (+1/0) lies only 0.48 eV inside the valence band). No negative state was found to be stable in the gap.", "Counting from the valence-band top, the study from r²SCAN's energies, in the same gap, has no level in the gap.", "At a charge of 0, it has 4 As at 2.72 Å, where Ga had 4 As at 2.46 Å.", "The defect's own relaxation in HSE06 gained 0.01 eV at +2, 0.01 eV at +1, 0.01 eV at 0, 0.01 eV at −1 and 0.01 eV at −2."], "on DD-RSH-CAM": ["Our DFT code then relaxed the perfect cell and five of the defect's structures in DD-RSH-CAM, on the same lattice. The perfect cell's atoms moved by up to 0.01 Å, which gained 0.01 eV, and the defect's structures were given the same moves beforehand. The valence-band top and the gap of 1.89 eV are DD-RSH-CAM's by our DFT code for the crystal's own cell, whose atoms were relaxed likewise, but on a k-mesh and with its symmetry kept. That widened the gap by 0.01 eV. DD-RSH-CAM's share of exact exchange falls from 100% at short range to 9% at long range, which is the inverse of the crystal's electronic permittivity, and is half way between at 0.4 Å.", "At each structure's end our DFT code searched for a lower electronic state, with the net spin free. The atoms were held in that search, so it can miss a state that is lower only once they have moved. For the states that count it found none more than 0.03 eV lower.", "With r²SCAN, VASP also relaxed the states that are stable or nearly so in a larger supercell, of 96 atoms whose images lie 13.9 Å apart, and corrected them likewise. That changed their energies by −0.04 eV at 0. In that cell they and the perfect crystal were last relaxed with four k-points in place of one, which by itself changed their energies by up to 0.06 eV. DD-RSH-CAM wasn't run in that cell, and its energies at those charges are given the same changes. Any other charge takes the change of the nearest one that was repeated.", "The defect is neutral at every Fermi level, with no level found in the gap. No positive state was found to be stable in the gap (though the crossing (+1/0) lies only 0.39 eV inside the valence band). No negative state was found to be stable in the gap (though the crossing (0/−1) lies only 0.28 eV inside the conduction band).", "Counting from the valence-band top, the study from r²SCAN's energies, in HSE06's gap of 1.7 eV, has no level in the gap.", "At a charge of 0, it has 4 As at 2.72 Å, where Ga had 4 As at 2.46 Å.", "The defect's own relaxation in DD-RSH-CAM gained 0.01 eV at +2, 0.01 eV at +1, 0.01 eV at 0, 0.01 eV at −1 and 0.01 eV at −2."]}, "run_times": ["HSE06 single point, with a search for lower states, in our DFT code (48 atoms): 230 s on 8 vCPUs (Intel Xeon).", "HSE06 relaxation, with a search for lower states, in our DFT code, 6 runs (48 atoms): 261 to 794 s each on 8 vCPUs (AMD EPYC, Intel Xeon).", "HSE06 band edges of the host in our DFT code, 2 runs (8 atoms): 16 s each on 16 vCPUs (AMD EPYC, Intel Xeon).", "HSE06 relaxation of the host's own cell in our DFT code (8 atoms): 14 s on 8 vCPUs (AMD EPYC).", "DD-RSH-CAM single point, with a search for lower states, in our DFT code (48 atoms): 284 s on 8 vCPUs (AMD EPYC).", "DD-RSH-CAM relaxation, with a search for lower states, in our DFT code, 6 runs (48 atoms): 234 to 712 s each on 8 vCPUs (AMD EPYC, Intel Xeon).", "DD-RSH-CAM band edges of the host in our DFT code, 2 runs (8 atoms): 26 to 37 s each on 16 vCPUs (Intel Xeon).", "DD-RSH-CAM relaxation of the host's own cell in our DFT code (8 atoms): 29 s on 8 vCPUs (Intel Xeon).", "HSE06 single point of a reference in our DFT code, 2 runs (2 to 4 atoms): 21 to 39 s each on 8 vCPUs (AMD EPYC).", "r²SCAN single point, with a search for lower states, in our DFT code, 2 runs (48 atoms): 50 to 121 s each on 8 vCPUs (AMD EPYC, Intel Xeon).", "r²SCAN single point of a reference in our DFT code, 2 runs (2 to 4 atoms): 4 to 5 s each on 8 vCPUs (AMD EPYC)."]}